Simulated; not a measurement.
{"fragment": "HCOOH", "formula": "CH2O2", "covered_by": "O*, 7 in the cell, or 6.2 a nm²", "face": "Mo(110)", "about": "Part of a network of reactions for the thermal atomic layer deposition of Mo on itself. The slab was cut from the crystal at rev-vdW-DF2's lattice (a = 3.149 Å), and is 6.7 Å thick, with its lowest 50% of atoms held. In rev-vdW-DF2's tests of this slab with Cl, CO and an adatom, a finer k-mesh than the energies' moved an energy of adsorption by up to 0.03 eV (1.5%), a wider cell (where the site was the same) by 0.02 eV (0.8%), and more held layers by 0.02 eV (0.9%), where the percentages are of those energies' mean size. ", "method": "Plane-wave PAW DFT in our DFT code. rev-vdW-DF2 made the structures and vibrations, from starts that learned potentials proposed, and r²SCAN+rVV10, optB88-vdW and RPBE are single points on those structures. optB88-vdW is close kin to rev-vdW-DF2, so their agreement shows little. RPBE has no dispersion, so it binds large fragments too weakly, to the slab and to each other. A star marks what is adsorbed. Energies are electronic, with no zero-point energy unless they say so. PET-MAD ran with D3 dispersion. The slab is Mo64, with its lowest 32 atoms held, in a cell of 1.12 nm² by 25 Å, with a dipole correction. Its k-mesh is 2×2 shifted for structures and 3×3 for energies, which are extrapolated from a Gaussian smearing of 0.2 eV. Each energy had a search for lower electronic states. rev-vdW-DF2's also tested for a magnet, and the other methods have spin only where it found one. In a bond or a structure the slab's atoms are marked (s) and the layer's (l), and z is from the slab's highest atom under the layer alone. Atoms count as bonded within 1.22 times the sum of their covalent radii plus 0.1 Å, and hollows of different stacking aren't told apart. Wavenumbers are with the slab held still, so by the reduced mass the stretch of a bond to one of its atoms is too low, by up to about half where that atom is much the lighter. The layer is held still too, so the stretch of a heavy atom's bond to one of its light atoms can be several times too low. The layer's copies are spectators, and whatever the equation names is added to them. Every structure has that same count, which stay whole on the slab but are arranged anew, and its energy is taken against the layer alone, as its own search arranged it, which needn't be the lowest way. What is added can squeeze the spectators into the rest of a small cell, which can cost more than on a wide face at this coverage. Only a metal atom that is added, bare or in a complex, may bond to spectators, and not if one of its ligands is their like. Any other bond to one counts as another species, and so as another step. Whether such a layer would form, or last at a process's temperature, isn't tested here.", "the_layer_alone_in_rev-vdW-DF2": {"copies_by_their_bonds": {"O to 3 Mo": 7}}, "known_errors": ["Against 9 binding energies of H, O and small molecules on Ru, Rh and Ir, derived from measurements, the mean absolute error was 0.33 eV (29% of the mean size) in rev-vdW-DF2, 0.49 (43%) in r²SCAN+rVV10, 0.33 (29%) in optB88-vdW and 0.29 (25%) in RPBE. In rev-vdW-DF2, all of them were too strong. RPBE's error is mostly that of NH₃ and two alkanes, which it binds too weakly or not at all. In rev-vdW-DF2, 7 differences between them of over 0.2 eV (0.61 on average) were 25% off, and 100% had the right sign. So rev-vdW-DF2 missed our pass mark (0.2 eV and 25%, with differences under 50% off and 85% right in sign). Trends between faces are barely tested. No measured case had a halogen, a precursor or a large ligand, or was on Mo or a compound.", "That check is of clean faces. Among spectators only two values were checked, water's binding among O on Ru and CO's barrier to burning among O on Rh (with 0.44 of a layer, against the measured 0.5), and the mean absolute error was 0.18 eV (20% of the mean size) in rev-vdW-DF2, 0.33 (37%) in r²SCAN+rVV10, 0.18 (21%) in optB88-vdW and 0.27 (30%) in RPBE. These are too few for a pass.", "A lower arrangement may exist. A fragment that is no step's reactant has seldom had such a start.", "Of 161 random states and tops on covered faces, a search twice as long from another seed found one lower by over 0.1 eV for 29 (18%), by 1.12 eV at most, and only a higher one for 25. It found one for 1 of the 2 that had none.", "In 14 random cases with no spin in the narrower cells, VASP's r²SCAN+rVV10 gave the saddles' heights over their two ends within 0.008 eV of this program's on average (1.0% of their mean size), and 0.04 eV at worst."], "search": "The learned potential PET-MAD relaxed 72 starts, and then 32 changes to the lowest. Some were set aside, as it bonded to a spectator (6 starts). Another learned potential relaxed the lowest again. DFT relaxed 6 of the proposed structures. The given state is from one that was taken from the path of a step.", "reaction": "HCOOH(g) → HCOOH*", "its_energy_eV": {"covered": {"rev-vdW-DF2": -1.3, "r²SCAN+rVV10": -1.53, "optB88-vdW": -1.27, "RPBE": -0.18, "range": "1.35 eV, 126% of their mean size (0.26 eV without RPBE)", "signs": "agree"}, "clean": {"rev-vdW-DF2": -1.69, "r²SCAN+rVV10": -1.93, "optB88-vdW": -1.72, "RPBE": -0.67}}, "rise_from_the_clean_face_eV": {"rev-vdW-DF2": 0.39, "r²SCAN+rVV10": 0.4, "optB88-vdW": 0.46, "RPBE": 0.49, "range": "0.10 eV, 23% of their mean size (0.07 eV without RPBE)", "signs": "agree"}, "in_rev-vdW-DF2": {"bonded": "O to 2 Mo; C to 3 Mo; O to 1 Mo", "bonded_on_the_clean_face": "O to 2 Mo; C to 1 Mo; O to 1 Mo", "bonds_to_the_slab_Å": {"O1–Mo(s)": [2.12, 2.24], "C2–Mo(s)": [2.34, 2.61, 2.62], "O4–Mo(s)": [2.17]}, "own_bonds_Å": {"O1–C2": 1.39, "C2–H3": 1.1, "C2–O4": 1.45, "O4–H5": 1.0}, "bader_charge_e": -0.85, "bader_charges_e": {"O1": -1.09, "C2": 0.59, "H3": 0.09, "O4": -1.05, "H5": 0.61}, "work_function_eV": {"the_layer_alone": 5.21, "with_it": 4.98}, "wavenumbers_cm-1": "148 157 251 331 358 443 570 676 797 957 1096 1214 1259 2977 3231", "to_the_nearest_spectators_Å": ["H5–O(l) 1.89", "C2–O(l) 3.49", "O1–O(l) 3.96"], "structure_Å": "O1 0.00 0.00 1.62; C2 0.39 -1.32 1.79; H3 1.15 -1.45 2.57; O4 -0.77 -2.12 2.16; H5 -1.56 -1.53 2.27; Mo(s) -1.54 0.32 0.02; Mo(s) 1.22 0.28 -0.10; Mo(s) -0.57 -2.52 0.03; Mo(s) 1.98 -2.25 -0.06; O(l) -2.90 -0.81 1.15; O(l) 3.30 -3.15 1.19; O(l) -0.95 3.81 1.13"}, "run_times": ["a search for a fragment's layers with the learned potential PET-MAD (89 atoms): 1,288 s on 16 vCPUs (AMD EPYC).", "anneals by molecular dynamics, and relaxations with a learned potential, and not DFT (71 atoms): 128 s on one shared H100.", "relaxations with a learned potential, and not DFT, 2 runs (71 to 76 atoms): 1 to 2 s each on one shared H100.", "rev-vdW-DF2 relaxation of a slab in our DFT code, 10 runs (71 to 76 atoms): 40 to 198 s each on 16 vCPUs (AMD EPYC, Intel Xeon).", "rev-vdW-DF2 single point on a slab in our DFT code, with a search for lower electronic states, 4 runs (71 to 76 atoms): 19 to 572 s each on 16 vCPUs (AMD EPYC, Intel Xeon).", "a search for a fragment's poses with the learned potential PET-MAD (69 atoms): 295 s on 16 vCPUs (AMD EPYC).", "a search for a fragment's poses among spectators with the learned potential PET-MAD (76 atoms): 359 s on 16 vCPUs (Intel Xeon).", "r²SCAN+rVV10 single point on a slab in our DFT code, with a search for lower electronic states, 2 runs (71 to 76 atoms): 135 to 205 s each on 16 vCPUs (AMD EPYC).", "optB88-vdW single point on a slab in our DFT code, with a search for lower electronic states, 2 runs (71 to 76 atoms): 46 to 144 s each on 16 vCPUs (AMD EPYC, Intel Xeon).", "RPBE single point on a slab in our DFT code, with a search for lower electronic states, 2 runs (71 to 76 atoms): 42 to 143 s each on 16 vCPUs (AMD EPYC, Intel Xeon).", "rev-vdW-DF2 force constants of an adsorbate by finite differences in our DFT code (76 atoms): 940 s on 16 vCPUs (Intel Xeon)."]}